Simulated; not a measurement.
{"formula": "Sc2WRu5B2", "space_group": "P4/mbm", "property": "optical response and colour of a metal", "method": {"name": "r²SCAN", "program": "dft", "known_error": "In our tests on 21 metals, its reflectance near 633 nm missed the measured one by 4 percentage points in the median, but by 19 to 28 in copper, TiN and AuAl₂, and in an earlier test by 38 in VN."}, "notes": ["The spectrum is that of independent particles, without local fields or spin–orbit coupling. The free electrons' damping isn't calculated, but taken as 0.1 eV. The transitions between bands are smeared by 0.1 eV, and their lifetimes, which would smooth peaks and dips, are left out.", "A reflectance is a flat surface's at normal incidence, and the colour is that of its mirror reflection in daylight. They and ε are means over polarisations. The film is free-standing and has that mean ε, and the sunlight is AM1.5G. The sphere is far smaller than the wavelength, and a value for a range is a mean over photon energy.", "The lowest plasmon is taken as the first energy at which ε₁ rises through zero with an ε₂ under 2, or under 5 if that zero is sharp. The strongest peak of energy loss can lie far higher. Over 8 eV ε₁ often grazes zero, so the plasmon can be many eV wide, and another zero could have counted. Its energy hasn't been tested against measurement."], "structure": {"cell": {"a": 9.394, "c": 3.03}, "sites": [["Sc", "4g", 0.1744, 0.6744, 0], ["W", "2a", 0, 0, 0], ["Ru", "2c", 0, 0.5, 0.5], ["Ru", "8j", 0.0712, 0.2151, 0.5], ["B", "4g", 0.3794, 0.8794, 0]], "relaxed_in": "r²SCAN", "starting_structure": "a calculated one from the Alexandria database"}, "values": {"unscreened_plasma_energy_of_free_electrons_eV": 3.6, "least_unscreened_plasma_energy_over_polarisations_eV": 2.75, "polarisation_of_plasmon_and_onset": "along c", "lowest_plasmon_eV": 17.19, "interband_onset_eV": null, "reflectance_percent": {"450 nm": 55, "550 nm": 56, "633 nm": 53, "650 nm": 53}, "permittivity_at_633_nm": {"ε1": 19, "ε2": 26}, "interband_ε2": {"0.5 eV": 28, "0.75 eV": 33, "1 eV": 22, "1.25 eV": 17, "1.5 eV": 18, "2 eV": 27, "3 eV": 26, "5 eV": 14}, "colour_CIELAB": {"L*": 79, "a*": -2, "b*": 0, "C*": 2}, "sunlight_absorbed_by_an_opaque_piece_percent": 46, "daylight_through_a_10_nm_film_percent": 14, "width_of_hyperbolic_range_eV": 0.0, "absorption_of_a_small_sphere_in_water_um2_per_um3": {"400 to 700 nm": 7.7, "700 to 1350 nm": 3.9}, "mean_interband_ε2_from_800_to_2500_nm": 23}, "ground_state": {"method": "r²SCAN", "program": "dft", "energy_above_hull_meV_per_atom": 0, "magnetic_order": "none"}, "notes_on_the_results": {"notes": ["The free electrons' plasma energy is 3.60 eV (2.8 across c and 4.9 along c). The plasmon is given for light polarised along c, where the crystal conducts best. That polarisation's ε₁ first rises through zero at 0.91 eV, but with an ε₂ of 11 that is too damped to count as a plasmon. The lowest zero that is sharp, or has little loss, is the plasmon at 17.19 eV.", "Up to 8 eV, the mean ε₂ of the transitions between bands has a local peak of 30 at 2.3 eV. For light polarised along c, the ε₂ of the transitions between bands is already over 1 at 0.3 eV, the lowest energy that is looked at, so no onset is given. A clear window, in which it stays under 1 just above the plasmon, is looked for only where the plasmon lies under 5 eV.", "Between 0.5 and 5 eV, a small sphere of it in water absorbs with its most prominent peak at 1.16 eV, where its cross-section for each volume is 4.6 μm² per μm³ and ε is 8.0 + 19i for the polarisation that absorbs most. By 5 eV that cross-section has risen further, to 39. The sphere's plasmon needs ε₁ near −3.5 and a small ε₂.", "From 0.49 eV to 0.91 eV, ε₁ is negative for one polarisation and positive for another, and that is the widest of several such stretches. But to count as hyperbolic it has to be larger in size than ε₂ in both, and no such range is 0.05 eV wide. Within that stretch it comes nearest at 0.60 eV, where ε is 16 + 44i across c and −51 + 20i along c."]}, "run_times": {"this_property": ["r²SCAN single point with independent-particle optics (20 atoms, 224 k-points, 112-point k-mesh for the optics, 288 bands, k·p interpolation between the k-points): 2.9 min on 4 vCPUs (AMD EPYC)."]}}